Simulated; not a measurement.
{"formula": "Sr2RhIrAl4", "space_group": "Amm2", "property": "relaxed structure and formation energy", "method": {"name": "r²SCAN", "program": "dft", "known_error": "On alloys and other crystals with few anions or none in our tests, it missed measured formation enthalpies by 0.05 eV per atom and volumes by 1.5% on average. Its competing phases and elements may have used any of our builds. Put on one zero, their energies agreed within 0.13 meV per atom in nine of ten, but about one magnetic run in fifty ended in another state."}, "notes": ["A learned potential took the relaxation's first steps, and DFT finished it. No distortion of lower symmetry was looked for, except any that an order of spins or orbitals brings, so the crystal may be unstable against one.", "The values with spin–orbit coupling rest on a further run, with no atom moved. All the others leave it out.", "The hull is built from a list of measured and predicted phases of these elements, in the same method. Most of those were relaxed by a learned potential and then loosely by DFT, which in a few left the potential's cell as it was.", "In our tests the cohesive energies of 22 transition metals missed by 0.4 eV per atom on average, and a compound carries its elements' errors in proportion.", "The states at the Fermi level are averaged over about 0.1 eV.", "A label such as Sr1 counts that element's sites, in the structure's order.", "The formation energy is relative to fcc Sr (ferromagnetic in r²SCAN, unlike the real metal; the moments lower that metal by about 8 meV per Sr atom), fcc Rh, fcc Ir and fcc Al.", "Our list of phases has no other structure of this formula, so none was compared."], "values": {"formation_energy_eV_per_atom": -0.7, "energy_above_hull_meV_per_atom": 22, "cohesive_energy_eV_per_atom": 4.52, "band_gap_eV": 0.0, "states_at_fermi_level_per_eV_per_atom": 0.45, "unenhanced_sommerfeld_coefficient_mJ_per_K2_per_mol_of_atoms": 1.07, "density_g_per_cm3": 5.42, "volume_Å3_per_atom": 22.15, "magnetic_order": "none", "formation_energy_with_spin_orbit_eV_per_atom": -0.695, "band_gap_with_spin_orbit_eV": 0.0, "states_at_fermi_level_with_spin_orbit_per_eV_per_atom": 0.44, "dimensions_of_bonding": 3, "is_polar": true, "nearest_neighbours_Å": {"Ir–Al": 2.53, "Rh–Al": 2.53, "Sr–Rh": 3.05, "Sr–Ir": 3.07}, "neighbours": {"Sr1": "3 Rh (1 at 3.05 and 2 at 3.43 Å), 10 Al (2 at 3.35, 4 at 3.49 and 4 at 3.68 Å) and 2 Sr at 3.81 Å", "Sr2": "3 Ir (1 at 3.07 and 2 at 3.41 Å), 10 Al (2 at 3.34, 4 at 3.49 and 4 at 3.69 Å) and 2 Sr at 3.81 Å", "Rh": "6 Al (2 at 2.53 and 4 at 2.54 Å) and 3 Sr (1 at 3.05 and 2 at 3.43 Å)", "Ir": "6 Al (2 at 2.53 and 4 at 2.54 Å) and 3 Sr (1 at 3.07 and 2 at 3.41 Å)", "Al1": "1 Ir at 2.53 Å, 2 Rh at 2.54 Å, 3 Al at 2.73 Å and 5 Sr (1 at 3.35, 2 at 3.49 and 2 at 3.68 Å)", "Al2": "1 Rh at 2.53 Å, 2 Ir at 2.54 Å, 3 Al at 2.73 Å and 5 Sr (1 at 3.34, 2 at 3.49 and 2 at 3.69 Å)"}, "lowest_mixture_of_other_formulas": [{"formula": "Sr2Ir3Al9", "space_group": "Cmcm", "share_of_atoms": 0.583, "formation_energy_eV_per_atom": -0.737, "structure_is_by_analogy": true}, {"formula": "RhAl", "space_group": "Pm-3m", "share_of_atoms": 0.25, "formation_energy_eV_per_atom": -1.167, "structure_is_from": "the Materials Project"}, {"formula": "Sr", "share_of_atoms": 0.167}], "energy_above_that_mixture_meV_per_atom": 22}, "structure": {"cell": {"a": 7.29, "b": 4.229, "c": 11.495}, "sites": [["Sr", "2a", 0, 0, 0], ["Sr", "2b", 0.5, 0, 0.0964], ["Rh", "2a", 0, 0, 0.2651], ["Ir", "2b", 0.5, 0, 0.8295], ["Al", "4c", 0.1874, 0, 0.7339], ["Al", "4c", 0.3128, 0, 0.3613]], "relaxed_in": "r²SCAN", "before_relaxation": {"source": "a calculated one from the Open Quantum Materials Database", "space_group": "Amm2", "cell": {"a": 7.327, "b": 4.239, "c": 11.449}, "sites": [["Sr", "2a", 0, 0, 0], ["Sr", "2b", 0.5, 0, 0.0999], ["Rh", "2a", 0, 0, 0.2664], ["Ir", "2b", 0.5, 0, 0.8304], ["Al", "4c", 0.1888, 0, 0.7314], ["Al", "4c", 0.3116, 0, 0.3672]]}}, "notes_on_the_results": {"notes": ["No moments survive from a start with parallel spins."]}, "run_times": {"relaxation_and_ground_state": ["The learned potential PET-MAD, first guess at the structure, which DFT may not use (8 atoms): 15 s on 4 vCPUs (AMD EPYC).", "r²SCAN single point, 4 runs (8 atoms): from 12 s (192 k-points, light settings) to 28 s (540 k-points) on 4 vCPUs (AMD EPYC), summing to 77 s.", "r²SCAN relaxation, 2 runs (8 atoms): 10 s (240 k-points, 6 steps) and 13 s (540 k-points, 4 steps) on 16 vCPUs (AMD EPYC).", "r²SCAN single point with band energies (8 atoms, 240 k-points, bands at 244 k-points): 11 s on 16 vCPUs (AMD EPYC).", "r²SCAN single point with density of states (8 atoms, 108 k-points, 864-point k-mesh for the density of states): 20 s on 4 vCPUs (AMD EPYC).", "r²SCAN+SOC single point with density of states (8 atoms, 108 k-points, 864-point k-mesh for the density of states): 27 s on 16 vCPUs (AMD EPYC).", "Together these used 24 vCPU-minutes."]}}